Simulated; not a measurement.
{"formula": "Na2In2GeSe6", "space_group": "Cc", "property": "an insulator's band gap by Slater's half-occupation idea, a semilocal stand-in for GW", "method": {"name": "the DFT-1/2 method, starting from the crystal as relaxed in r²SCAN+rVV10", "program": "VASP 6.6.1; Quantum ESPRESSO 7.5 for the free atoms' tabulated potentials", "run_in": "PBEsol-1/2", "in_general": "Ferreira, Marques and Teles's method (2008) adds to PBEsol the change in an atom's potential on losing half an electron, cut off to give the widest gap. It is self-consistent, without spin–orbit coupling. Against Tran and Blaha's measured gaps (2017), ours average 0.3 eV too wide for 32 semiconductors (at worst 1.0), and too narrow for five wide-gap oxides (0.5), seven wide-gap halides (1.0), and copper(I) oxide and halides (0.9). Quantum ESPRESSO's atomic code gives that change in the potential, and VASP the levels. Our own scripts trim the change, add it to the PAW data, choose the shells and radii, and find the band edges.", "caveats": ["Its base functional and its rule for d shells were kept here partly because the alternatives overshot measured gaps further, and this crystal may have been among those compared."]}, "structure": {"cell": {"a": 12.725, "b": 8.096, "c": 12.822, "beta": 108.9}, "sites": [["Na", "4a", 0, 0.0763, 0], ["Na", "4a", 0.2184, 0.3052, 0.67], ["In", "4a", 0.0364, 0.4209, 0.3135], ["In", "4a", 0.3513, 0.0644, 0.0087], ["Ge", "4a", 0.2903, 0.226, 0.2551], ["Se", "4a", 0.0185, 0.2758, 0.4854], ["Se", "4a", 0.2103, 0.0038, 0.8112], ["Se", "4a", 0.213, 0.2578, 0.0636], ["Se", "4a", 0.25, 0.4603, 0.3461], ["Se", "4a", 0.4143, 0.2005, 0.6268], ["Se", "4a", 0.4847, 0.235, 0.2999]], "relaxed_in": "r²SCAN+rVV10", "starting_structure": "a measured one from the Crystallography Open Database"}, "values": {"band_gap_in_PBEsol-1/2_in_eV": 2.21, "excess_of_the_least_direct_gap_over_the_band_gap_in_PBEsol-1/2_in_eV": 0}, "notes_on_the_results": {"notes": ["Band gap in PBEsol-1/2, by VASP, on the structure that r²SCAN+rVV10 gave: 2.21 eV, direct, at Γ.", "In plain PBEsol, the valence top's projection on the atoms' orbitals is 94% Se p. Half an electron was taken from Se 4p.", "The radius was scanned on a coarser k-mesh, where plain PBEsol gives a gap of 1.39 eV. With Se 4p's potential cut off at 1.66, 1.94 and 2.27 Å, the gap is 2.11, 2.20 and 1.98 eV, so 1.88 Å was taken, at the peak of a curve through those.", "With the correction, the projection is 96% Se p at the valence top, and 43% Se p and 41% Ge s at the conduction bottom.", "Band gap in r²SCAN+rVV10 itself, by our DFT code in the ground state: 1.82 eV, indirect, from a point near k = (0, 0.17, 0) to Γ. Here k is in the reciprocal axes of the conventional cell."]}, "run_times": {"this_calculation": ["VASP, PBEsol-1/2 ground state and band-edge search, with the coarser runs that choose the correction (22 atoms, 18 k-points): 15 min on 16 vCPUs (Intel Xeon)."]}}